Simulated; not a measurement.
{"formula": "Ba6PdPtAu", "space_group": "P-31c", "property": "plasma frequency and Fermi velocity", "method": {"name": "r²SCAN", "program": "The DFT code and BoltzTraP2 26.3.1", "known_error": "In our tests on 28 metals, its plasma frequencies missed the measured ones by 13% in the median and were mostly too high, most of all in the magnets Fe and FeSn, at 1.7 and 2.6 times the measured."}, "notes": ["BoltzTraP2 interpolated the bands from 1700 irreducible k-points. The sums over the Fermi surface are at 300 K, without spin–orbit coupling. The plasma frequency is Drude's, unscreened. All electrons are taken to have one mean free path λ, which isn't calculated. Correlations that make electrons heavier are left out."], "structure": {"cell": {"a": 7.927, "c": 15.078}, "sites": [["Ba", "12i", 0.0037, 0.3416, 0.6322], ["Pd", "2c", "1/3", "2/3", 0.25], ["Pt", "2d", "2/3", "1/3", 0.25], ["Au", "2b", 0, 0, 0]], "relaxed_in": "r²SCAN", "starting_structure": "a calculated one from the Alexandria database"}, "values": {"plasma_frequency_eV": 2.18, "rms_fermi_velocity_1e5_m_per_s": 3.79, "resistivity_times_mean_free_path_1e-16_ohm_m2": 41.6, "lowest_plasma_frequency_eV": 2.12, "highest_plasma_frequency_eV": 2.29, "resistivity_times_mean_free_path_along_best_axis_1e-16_ohm_m2": 35.2, "resistivity_times_mean_free_path_along_worst_axis_1e-16_ohm_m2": 45.7}, "ground_state": {"method": "r²SCAN", "program": "dft", "energy_above_hull_meV_per_atom": 5, "magnetic_order": "none"}, "notes_on_the_results": {"notes": ["The plasma frequency is 2.12 eV in the ab plane and 2.29 along c, with a root mean square of 2.18. On their own k-mesh, these sums have 0.58 states per eV and atom at the Fermi level.", "The resistivity times λ is 45.7 × 10⁻¹⁶ Ω m² in the ab plane and 35.2 along c, with a harmonic mean of 41.6."]}, "run_times": {"this_property": ["r²SCAN single point with band energies, 12 runs (18 atoms, 75 k-points): from 14 s (bands at 17 k-points) to 2.8 min (bands at 850 k-points) on 16 vCPUs, summing to 18 min.", "BoltzTraP2, band interpolation and Boltzmann transport, 6 runs (18 atoms, 9 bands): from 2 s (17 irreducible k-points) to 20 s (1,700 irreducible k-points) on 4 vCPUs (Intel Xeon), summing to 32 s.", "Together these used 4.9 vCPU-hours."]}}